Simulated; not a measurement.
{"film": "amorphous In–Ga oxide (In:Ga = 3:1)", "defect": "a doubly ionised oxygen vacancy", "series": "Oxygen vacancies in whole cells of amorphous In–Ga–Zn oxides, from film to film", "method": "Plane-wave PAW DFT in our DFT code, at the one k-point (¼, ¼, ¼) and at the film's own fixed lattice. r²SCAN found the structures, with the middle of a smooth cutoff at 330 eV in the searches and then at 540 eV. HSE06, DD-PBE0 and HISS are single points at those structures, at 510 eV. DD-PBE0 has 1/ε∞ = 0.255 of exact exchange, by the film's calculated ε∞, and HISS is a double range-separated hybrid. An even number of electrons was relaxed without spin, and then tested for a lower magnetic state in r²SCAN, but not in the hybrids. \"HSE06, relaxed\" has each structure converged again in HSE06. The search alone was at the k-point (½, ½, ½). A site is named by the metals about its O in the perfect film. A vacancy's site is the O's place that is left over when all O are matched to those by the least movement. The vacancy was relaxed at every O, and again with each near O halfway into it. Further starts came from a learned potential, which relaxed nine hard shakes at every O, and annealed the 16 lowest sites for 16 ps at up to 900 K. The neutral vacancy was relaxed at every O and about the lowest ionised forms, with metals drawn together, but had no anneal of its own, which may raise the level. A neutral form counts only if it keeps its electrons, though one that gives them to the conduction band may lie lower. A minimum or a hop wasn't kept if its atoms that move over 0.5 Å (16 or more, for a neutral form) form a chain across the cell, and so join their own images. A glass can relax for good when it's disturbed. So at low or limiting minima the defect was undone and the film relaxed, and any gain of over 0.05 eV was added back there, and at each minimum that is nearer to that film than to the first. That test can miss a gain, so a low site may still owe some of its depth to one. It can also find a gain that a form hadn't taken, which puts that form too high. A vacancy's O was put back in its own place and in other holes, 24 of them for the lowest sites. A minimum's chain across the cell was counted from the first film. But once the search had ended, up to two refused minima of charge +2 were tested further, if they lay over 0.05 eV under the lowest and had no chain as counted from a film that had relaxed for good. Each was kept if it stayed that low after more tests for a gain, and also after allowing for its change against plain vacancies in a cell four times as large. A gain that those tests found was also added back at any kept minimum that is nearer to its film than to every earlier one. The table's energies are r²SCAN single points at 540 eV on the search's structures. An O's lowest minimum may also be one that the search for hops came upon, and the low sites were searched hardest. The cell's lowest were relaxed again at 540 eV. A linear fit of ours, of the hybrids' energies to interatomic distances, then picked any further minima of charge +2 that a hybrid might put under the lowest, and up to three of those were converged too. One was passed over if it lay in another relaxed film, or if its own or a neighbour's undoing showed a gain in r²SCAN, or by that fit one of over half its depth in a hybrid. No value is the fit's. A formation energy has the Fermi level at the same method's conduction edge, with the atoms at rest, counts O from ½O₂ and H from ½H₂, and has Kumagai and Oba's correction for a charge's images, as the mean over the cell's converged structures at that charge. The level is the Fermi level at which the lowest forms that were found at the two charges tie, wherever they lie in the cell. It's counted from that edge, so one in the gap is negative. Lengths, charges and harmonic wavenumbers are r²SCAN's. In, Ga and Zn count as bonded to O within 2.65, 2.35 and 2.5 Å, and to H within 2.45, 2.2 and 2.25. A bond to O is broken or made if it passes that by 0.15 Å on both sides.", "film's_making": "The film is modelled by 8 cubic, periodic and stoichiometric cells of 180 atoms, with no surface and no hydrogen of their own. A learned potential cooled each from a melt, at 10 K/ps from 1,900 to 700 K, at no pressure. r²SCAN relaxed the cells to zero pressure, though a cube keeps a shear stress of about 1 GPa, and aged them: it put a vacancy (neutral, and +2) or a proton at each O, or a hydride beside each metal atom, relaxed, undid that and relaxed again, and kept any form that was over 0.04 eV lower with no O–O or metal–metal bond. A wider search can still find lower ones. A sputtered or ALD film isn't made so, and its structure may differ.", "known_errors": "In six cells of different compositions, r²SCAN's search for the ionised vacancy went on with more starts at every O, about 65% more hops and a longer anneal at 1,000 K, which lowered the lowest site in two, by 0.05 and 0.15 eV (2 and 10% of the long-range barrier). None of those cells was of lowered density. A minimum that is nearer to several relaxed films than to the first takes the greatest of their gains, which may be too much. At the search's own sites every method takes r²SCAN's gain, which the lowest has in about a third of the cells. Some of a site's depth in a hybrid may be a gain of the film's that r²SCAN lacks. The remaining tests were of defects at single sites in such films. Forms in five compositions were relaxed again in cells eight times as large, in r²SCAN at the lower cutoff and with no new search. Some bare vacancies then gave their electrons to the band, and fell by 0.4 to 1.5 eV (30% of r²SCAN's gap or more), so the small cell can hold forms that a film wouldn't. They were all three neutral ones whose filled level lay within 0.3 eV of the conduction edge, three of 13 from there to 0.7, and seven of nine at +1 within 0.6, but none of 13 deeper forms. With electrons kept at the defect, 39 levels moved by 0.05 eV (root mean square; 4% of that gap), and 81 formation energies by 0.06, but 20 others, in which more than five atoms move over 0.5 Å, by 0.18 (15%). At the same structures, 16 r²SCAN levels differed in VASP by 0.04 eV, and 40 formation energies by 0.07 (root mean squares; 3 and 5% of the gap). From each method's conduction edge, 29 levels lay on average 0.57 eV higher in r²SCAN than in the RPA with G₀W₀'s edge, and 0.40 higher in HSE06 (19 and 14% of G₀W₀'s gap). DD-PBE0's and HISS's differed from the RPA's by 2 and 5% of it (root mean squares), though their gaps are 17% wider.", "lab_check": "We found no measured thermodynamic level or formation energy of this defect in an amorphous film, so those and their trends with composition are unchecked. In crystalline ZnO, each method makes the vacancy deep, with no stable +1 charge, as is observed. Its filled level's depth there was 32% (1.0 eV) less than its absorption peak's energy in HSE06, which misses our bar of 0.8 eV, and 9 to 11% less in DD-PBE0 and HISS. With no bar set, 53 neutral vacancies' filled levels in amorphous InGaZnO₄ were compared with the mean optical depths of states in two sorts of transistor, which were put down to vacancies only by comparison with DFT. On average HSE06's were 17 and 31% too shallow, DD-PBE0's 36 and 13% too deep, and HISS's within 15%. HSE06's gap of amorphous InGaZnO₄ is 21% under measured ones, and DD-PBE0's and HISS's are 8 to 9% over.", "cell": {"name": "cell 2", "atoms": "In54 Ga18 O108", "side_Å": 13.36, "film's_density_g/cm³": 6.51, "defects_per_cm³": "4e+20"}, "table_in_r²SCAN": {"columns": "the O that was taken out and its metals; after a plain relaxation, the O whose place is vacant, the furthest move of an atom in Å and the energy; and the energy of the lowest minimum that was found with the first O's place vacant. Energies are in eV, over the table's lowest.", "rows": ["72 InGa2 72 0.8 2.76 2.76", "73 In2Ga 73 1.1 1.10 1.06", "74 In4 74 0.9 2.59 2.19", "75 In2Ga 75 0.9 2.96 2.96", "76 InGa2 177 2.8 0.53 1.93", "77 In4 77 0.9 0.93 0.54", "78 In4 78 1.2 2.35 2.30", "79 In2Ga2 79 1.3 0.06 0.00", "80 In3 80 0.7 2.02 1.75", "81 In2Ga 106 1.9 0.99 2.08", "82 In3 107 1.8 1.96 1.72", "83 In2Ga 83 1.2 2.10 2.10", "84 In2Ga 84 1.2 2.62 2.62", "85 In3Ga 85 0.8 2.09 1.92", "86 In2Ga 86 1.1 0.92 0.69", "87 In2Ga 87 0.9 2.48 2.29", "88 InGa2 88 1.2 1.65 0.36", "89 In3Ga 89 0.9 1.58 1.44", "90 In2Ga 90 0.8 2.93 2.93", "91 In4 91 0.5 1.70 1.70", "92 In4 92 0.6 1.61 1.50", "93 InGa2 93 1.3 2.65 2.65", "94 In4 94 1.4 1.47 1.11", "95 InGa2 113 2.6 0.59 2.35", "96 In3Ga 96 1.0 2.66 2.66", "97 In3 97 0.8 1.14 1.14", "98 In2Ga 98 1.5 1.95 1.86", "99 In3 99 0.9 2.71 2.71", "100 In3Ga 100 0.8 2.05 1.65", "101 In4 101 1.5 1.04 0.94", "102 In3Ga 102 1.6 1.26 1.14", "103 In3 103 0.6 2.97 2.97", "104 In3 104 0.4 1.81 1.79", "105 In2Ga 105 1.1 0.93 0.61", "106 In2Ga 79 1.5 0.06 0.03", "107 In3Ga 107 0.9 1.68 1.68", "108 In4 108 1.4 1.78 1.54", "109 In3Ga 109 1.1 3.10 3.10", "110 In4 110 0.7 1.86 1.61", "111 In3 111 1.3 1.74 1.58", "112 In2Ga 112 0.4 2.63 2.59", "113 In2Ga 113 0.4 0.59 0.52", "114 In3Ga 107 1.9 2.32 none", "115 In4 115 0.9 1.71 1.48", "116 In3Ga 116 1.3 0.89 0.79", "117 In3Ga 82 2.0 2.44 3.63", "118 In3 106 2.1 0.08 1.15", "119 In3 119 1.1 1.88 0.56", "120 In3Ga 120 1.4 0.20 0.20", "121 In3Ga 121 0.8 1.71 1.63", "122 In4 122 0.3 2.77 2.59", "123 In4 123 0.6 2.58 1.87", "124 In3Ga 124 0.7 2.11 2.06", "125 In3Ga 125 0.7 2.34 2.34", "126 In2Ga2 126 1.0 2.49 2.49", "127 Ga3 127 0.8 1.98 1.33", "128 In4 128 1.3 1.53 1.51", "129 In3Ga 116 1.5 0.89 0.92", "130 In3 130 0.4 1.84 1.83", "131 In3Ga 131 1.3 1.44 1.15", "132 In3 132 1.4 0.87 0.67", "133 In4 133 0.7 0.81 0.77", "134 In4 134 1.3 0.82 0.82", "135 In2Ga 135 0.9 2.88 2.74", "136 In3Ga 136 1.3 2.07 2.03", "137 In4 137 1.1 0.47 0.42", "138 In3 138 1.1 1.26 1.08", "139 In4 169 1.5 1.68 1.45", "140 In4 140 0.5 1.76 1.76", "141 In3 141 0.8 1.60 1.60", "142 In3 134 1.4 0.82 1.64", "143 In3 143 1.0 0.88 0.86", "144 In3Ga 144 1.3 2.34 1.74", "145 In3Ga 145 0.7 2.49 2.49", "146 In3Ga 146 0.9 2.93 2.47", "147 In3Ga 147 0.8 2.89 2.89", "148 In2Ga 148 0.9 1.65 1.59", "149 In3 77 2.7 0.93 none", "150 In3Ga 150 0.8 2.66 2.66", "151 In4 151 1.0 1.69 1.69", "152 InGa2 127 1.6 1.83 1.32", "153 In2Ga 153 0.6 2.60 2.22", "154 In3 154 0.3 2.67 1.55", "155 InGa2 155 0.9 2.43 2.43", "156 In3Ga 156 0.7 2.72 2.72", "157 InGa2 157 1.0 2.75 2.59", "158 In3Ga 158 0.6 1.26 0.99", "159 In3Ga 159 1.1 1.58 1.58", "160 In2Ga 133 3.1 0.81 0.86", "161 In2Ga 161 0.9 1.66 1.55", "162 In4 162 0.3 2.19 2.02", "163 In2Ga2 106 2.7 0.19 none", "164 In3 164 0.5 1.79 1.38", "165 InGa2 165 1.3 1.74 1.74", "166 In3 120 2.6 0.20 1.95", "167 InGa2 167 0.8 1.37 1.10", "168 In3 168 0.8 1.83 0.29", "169 In3Ga 169 0.7 0.90 0.75", "170 In4 170 0.5 2.01 2.01", "171 In2Ga 120 1.5 0.20 0.54", "172 In4 172 0.6 1.69 0.54", "173 In3 173 0.3 2.23 2.23", "174 In4 174 1.0 1.76 1.60", "175 InGa3 79 2.5 0.06 2.12", "176 In3 176 0.9 1.84 0.71", "177 In2Ga 177 1.2 0.53 0.24", "178 In4 178 0.6 2.21 2.09", "179 In4 179 0.7 1.45 1.45"], "after_a_plain_relaxation": {"mean_eV": 1.7, "standard_deviation_eV": 0.8, "mean_by_metals_eV": {"In2Ga2": "0.91 at 3 sites", "In3": "1.59 at 22 sites", "In2Ga": "1.63 at 20 sites", "In4": "1.70 at 25 sites", "InGa2": "1.83 at 10 sites", "In3Ga": "1.95 at 26 sites"}}}, "cell's_gap_eV": {"r²SCAN": 1.31, "HSE06": 2.28, "DD-PBE0": 3.02, "HISS": 3.21, "HSE06, relaxed": 2.39}, "lowest_at_charge_+2": [{"site": "O 79 (In2Ga2)", "its_metals_in_the_perfect_film_(and_how_many_O_each_has)": "Ga at 1.89 Å (5 O), Ga at 2.06 Å (5 O), In at 2.26 Å (6 O), In at 2.35 Å (7 O)", "film's_change": {"furthest_move": "In by 1.36 Å", "move_over_0.5_Å": "4 In, 4 O and 1 Ga", "bonds_broken": "7 In–O and 1 Ga–O", "bonds_made": "5 In–O and 2 Ga–O"}, "atoms_within_3.5_Å_xyz": "O 1.12 0.99 0.08; O -0.68 -0.96 1.32; Ga 0.53 0.56 1.76; Ga -2.03 -0.68 0.05; In 1.74 -0.30 -1.60; In -0.30 2.26 -0.75; O -2.00 0.58 -1.34; O -1.13 1.80 1.43; O 0.45 1.24 -2.52; O 0.10 -1.33 -2.54; O 1.89 -0.56 2.43; O -2.04 -2.37 -0.59; Ga -1.09 0.00 -3.01; In -0.68 -3.13 0.99", "formation_energy_eV": {"r²SCAN": 1.18, "HSE06": 1.25, "DD-PBE0": 1.9, "HISS": 2.17, "HSE06, relaxed": 1.41}}, {"site": "O 106 (In2Ga)", "its_metals_in_the_perfect_film_(and_how_many_O_each_has)": "Ga at 1.82 Å (5 O), In at 2.06 Å (7 O), In at 2.10 Å (6 O)", "film's_change": {"furthest_move": "O by 1.39 Å", "move_over_0.5_Å": "4 O and 2 Ga", "bonds_broken": "1 In–O and 2 Ga–O", "bonds_made": "2 Ga–O"}, "atoms_within_3.5_Å_xyz": "O -0.25 -1.35 -0.28; Ga 0.58 -1.06 1.29; In -1.69 -0.02 -1.02; O 1.91 0.35 0.89; In 1.76 0.76 -1.22; O -0.20 1.40 -1.86; O -0.14 0.06 2.60; O -0.94 2.33 1.03; O -2.59 -0.12 0.96; O 1.98 -1.16 -1.96; In 0.79 1.95 2.32; O -0.97 -1.02 -2.85; In 0.33 -2.56 -2.03; Ga -2.44 1.54 1.74; O 0.89 -2.74 1.97", "formation_energy_eV": {"r²SCAN": 1.21, "HSE06": 1.43, "DD-PBE0": 2.09, "HISS": 2.56, "HSE06, relaxed": 1.58}}, {"site": "O 79 (In2Ga2)", "its_metals_in_the_perfect_film_(and_how_many_O_each_has)": "Ga at 1.89 Å (5 O), Ga at 2.06 Å (5 O), In at 2.26 Å (6 O), In at 2.35 Å (7 O)", "film's_change": {"furthest_move": "O by 1.29 Å", "move_over_0.5_Å": "3 O and 1 In", "bonds_broken": "4 In–O", "bonds_made": "1 In–O and 2 Ga–O"}, "atoms_within_3.5_Å_xyz": "O 1.11 0.98 0.07; O -0.72 -0.98 1.24; Ga 0.51 0.57 1.75; Ga -2.07 -0.70 -0.03; In 1.73 -0.31 -1.61; In -0.29 2.25 -0.76; O -2.01 0.60 -1.38; O -1.12 1.84 1.48; O 0.45 1.21 -2.53; O 0.11 -1.38 -2.55; O 1.83 -0.64 2.34; Ga -1.08 -0.04 -3.02; O -2.20 -2.41 -0.64; In -0.73 -3.15 0.92", "formation_energy_eV": {"r²SCAN": 1.24, "HSE06": 1.47, "DD-PBE0": 2.13, "HISS": 2.64, "HSE06, relaxed": 1.61}}, {"site": "O 106 (In2Ga)", "its_metals_in_the_perfect_film_(and_how_many_O_each_has)": "Ga at 1.82 Å (5 O), In at 2.06 Å (7 O), In at 2.10 Å (6 O)", "film's_change": {"furthest_move": "O by 1.21 Å", "move_over_0.5_Å": "2 O and 2 Ga", "bonds_broken": "2 In–O and 2 Ga–O", "bonds_made": "3 Ga–O"}, "atoms_within_3.5_Å_xyz": "O -0.40 -1.44 -0.45; In -1.59 0.05 -1.22; In 1.85 0.82 -1.22; O -0.10 1.43 -1.94; O 2.22 0.80 0.79; Ga -1.08 -1.95 1.15; O -0.89 2.28 0.88; O -0.37 0.30 2.63; O -2.40 -0.49 1.10; O 1.99 -1.14 -1.91; In 0.95 1.84 2.15; Ga -2.04 1.25 1.90; O -0.91 -0.98 -3.01; In 0.36 -2.53 -2.13; O 0.36 -2.81 1.87", "formation_energy_eV": {"r²SCAN": 1.26, "HSE06": 1.44, "DD-PBE0": 2.1, "HISS": 2.56, "HSE06, relaxed": 1.55}}], "lowest_at_charge_0,_from_228_starts": [{"site": "O 132 (In3)", "trapped_electrons": {"of_the_highest_filled_level": "In with 3 O has 33% (and gains 0.92 e), In with 5 O has 9% (and gains 0.22 e)", "closest_of_those_metals": "In–In at 2.97 Å, against 3.54 in the perfect film"}, "film's_change": {"furthest_move": "In by 1.20 Å", "move_over_0.5_Å": "1 In and 3 O", "bonds_broken": "2 In–O and 1 Ga–O", "bonds_made": "5 In–O and 1 Ga–O"}, "atoms_within_3.5_Å_xyz": "In -1.39 0.56 -1.03; In 0.46 -1.70 -0.50; O -0.44 2.34 -0.36; O 2.46 0.81 1.13; O -2.73 0.50 0.63; In 1.09 2.35 1.23; O -0.34 -2.89 1.24; O 2.13 1.29 -2.03; O -0.80 0.51 -3.08; O -2.65 -1.12 -1.47; O -0.59 1.94 2.72", "formation_energy_eV": {"r²SCAN": 2.51, "HSE06": 2.46, "DD-PBE0": 2.48, "HISS": 3.07, "HSE06, relaxed": 2.46}}, {"site": "O 132 (In3)", "trapped_electrons": {"of_the_highest_filled_level": "In with 4 O has 26% (and gains 0.74 e), In with 5 O has 14% (and gains 0.37 e)", "closest_of_those_metals": "In–In at 2.86 Å, against 3.54 in the perfect film"}, "film's_change": {"furthest_move": "In by 1.20 Å", "move_over_0.5_Å": "2 In and 2 O", "bonds_broken": "1 In–O and 1 Ga–O", "bonds_made": "5 In–O"}, "atoms_within_3.5_Å_xyz": "In -1.26 0.43 -0.96; In 0.59 -1.70 -0.55; O -0.44 2.33 -0.36; O 2.43 0.82 1.17; O -2.71 0.49 0.62; In 1.07 2.36 1.22; O -0.31 -2.88 1.26; O -0.81 0.53 -3.07; O 2.10 1.37 -2.06; O 2.64 -1.38 -1.31; O -2.71 -1.07 -1.52; O -0.60 1.93 2.74", "formation_energy_eV": {"r²SCAN": 2.51, "HSE06": 2.38, "DD-PBE0": 2.4, "HISS": 2.86, "HSE06, relaxed": 2.36}}], "level_(+2/0)_from_the_conduction_edge_eV": {"r²SCAN": 0.66, "HSE06": 0.56, "DD-PBE0": 0.25, "HISS": 0.35, "HSE06, relaxed": 0.48}, "methods_agree_on_its_sign": true, "notes": ["The defect was undone at 42 minima of charge +2, and gains of up to 0.18 eV were added back at 31 of all 572."], "run_times": ["rough r²SCAN relaxations of a search, in our DFT code, 129 runs (179 atoms): 206 to 3,173 s each on 4 vCPUs (AMD EPYC, Intel Xeon).", "relaxations with a learned potential, and not DFT, 2 runs (179 atoms): 100 to 112 s each on one shared H100.", "anneals by molecular dynamics, and relaxations with a learned potential, and not DFT, 2 runs (179 atoms): 384 to 409 s each on one shared H100.", "r²SCAN single points at the search's sites, with the search for lower states, in our DFT code, 8 runs (179 atoms): 28 to 128 s each on one H100.", "r²SCAN relaxation and single point, in our DFT code, 11 runs (179 to 180 atoms): 193 to 723 s each on 8 vCPUs (AMD EPYC, Intel Xeon).", "single points in HSE06, DD-PBE0, HISS, with the search for lower states, in our DFT code, 18 runs (179 atoms): 41 to 72 s each on one H100.", "HSE06 relaxation and single point, in our DFT code, 10 runs (179 atoms): 23 to 39 s each on one H100.", "single points in HSE06, DD-PBE0, HISS, with the search for lower states, in our DFT code (180 atoms): 1,654 s on 16 vCPUs (Intel Xeon).", "HSE06 relaxation and single point, in our DFT code (180 atoms): 451 s on 16 vCPUs (AMD EPYC).", "rough r²SCAN relaxations of a search, in our DFT code (180 atoms): 44 s on 8 vCPUs (AMD EPYC).", "single points in r²SCAN, HSE06, DD-PBE0, HISS, with the search for lower states, in our DFT code (180 atoms): 11,593 s on 32 vCPUs (Intel Xeon).", "single points in HSE06, with the search for lower states, in our DFT code (180 atoms): 43 s on one H100.", "the whole cell's rough r²SCAN force constants, by finite differences, in our DFT code, 15 runs (179 atoms): 147 to 197 s each on one H100.", "r²SCAN saddle search and single point, in our DFT code, 8 runs (179 atoms): 241 to 1,143 s each on 8 vCPUs (AMD EPYC, Intel Xeon).", "HSE06 saddle search and single point, in our DFT code, 8 runs (179 atoms): 32 to 48 s each on one H100.", "the molecule O₂ in each method, in our DFT code (2 atoms): 43 s on one H200."]}